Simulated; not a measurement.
{"formula": "CoPd2Pt5", "space_group": "I4/mmm", "property": "electric field gradients and quadrupole couplings", "method": {"name": "r²SCAN", "program": "dft", "known_error": "These runs use the DFT code's usual PAW data, as the ground state did."}, "notes": ["The gradients are for atoms at rest. Vzz is the tensor's principal value of largest size. A coupling is the size of eQVzz/h, for the isotope's tabulated quadrupole moment Q (Stone, IAEA, INDC(NDS)-0833, 2021). A site's number counts its element's sites in the structure's order.", "Spin–orbit coupling is left out, which can move the gradients at and beside Pt. In our tests it moved some heavy elements' by next to nothing, and Bi's in Bi₂Se₃ by over half.", "The remaining notes are on the crystal's structure and ground state.", "A non-collinear magnetic order, of which none was calculated, may be lower.", "r²SCAN can give a metal moments that are too large, or that the real one lacks, and can choose the wrong order."], "caution": "Some of these results are doubtful; see the notes after them.", "values": {"sites": {"Co": {"Vzz_1e21_V_per_m2": -1.88, "asymmetry": 0.13, "isotope": "59Co", "quadrupole_coupling_size_MHz": 19.1, "highest_NQR_line_MHz": 4.08}, "Pd": {"Vzz_1e21_V_per_m2": null}, "Pt1": {"Vzz_1e21_V_per_m2": -1.65, "asymmetry": 0.12, "Vzz_axis": "along c"}, "Pt2": {"Vzz_1e21_V_per_m2": 1.67, "asymmetry": 0.54, "Vzz_axis": "along c"}}}, "structure": {"cell": {"a": 3.887, "c": 15.661}, "sites": [["Co", "2a", 0, 0, 0], ["Pd", "4e", 0, 0, 0.2529], ["Pt", "2b", 0, 0, 0.5], ["Pt", "8g", 0, 0.5, 0.1211]], "relaxed_in": "r²SCAN", "starting_structure": "a guess, made by putting other elements into another crystal's structure, and relaxing or resizing it with learned potentials"}, "ground_state": {"method": "r²SCAN", "program": "dft", "energy_above_hull_meV_per_atom": 0, "magnetic_order": "antiferromagnetic", "kind_of_order_is_decided_in_this_method": false}, "notes_on_the_results": {"notes": ["In 10²¹ V/m², Vzz comes out as +0.1 (asymmetry 0.63) at Pd. That isn't given as a value, since it changes much with the k-points.", "At Pt1, a coarser mesh of k-points changes the gradient by 6%.", "At Pt2, a coarser mesh of k-points changes the gradient by 8%.", "By Löwdin's projections in the DFT code, Pt1's d orbitals hold 8.92 electrons, and dxy + dx²−y² − (dxz + dyz)/2 − dz² is +0.13, with z along the axis of Vzz; Pt2's d orbitals hold 8.98 electrons, and dxy + dx²−y² − (dxz + dyz)/2 − dz² is −0.05, with z along the axis of Vzz. These counts move charge from anions to cations, so they compare only between sites with like neighbours, and to about 0.03 electron. A positive imbalance makes Vzz more positive, but uneven p orbitals, which aren't counted, often outweigh it.", "The gradient at Pt1 and Pt2 is what is left of large parts that cancel.", "At Co, a coarser mesh of k-points may change the gradient by up to a quarter, or by 0.04 × 10²¹ V/m² where it is small.", "We haven't compared a gradient at Pt1 and Pt2 with measurement, so the known error doesn't cover it.", "The gradients are those of the magnetic state, whose order, uneven filling of the orbitals or slight distortion can give a site a gradient or an asymmetry that the structure's symmetry forbids. Where it makes a site's atoms differ, the largest is given. Vzz runs from +1.50 to +1.67 at Pt2. An NQR line leaves out the hyperfine field of that order, which would split it."]}, "run_times": {"this_property": ["r²SCAN single point with electric field gradients (16 atoms, 864 k-points, spin-polarised): 4.4 min on 16 vCPUs (Intel Xeon).", "r²SCAN single point with electric field gradients on a coarser k-mesh as a check (16 atoms, 450 k-points, spin-polarised): 2.5 min on 16 vCPUs (Intel Xeon).", "r²SCAN single point (16 atoms, 450 k-points, spin-polarised): 1.9 min on 16 vCPUs (AMD EPYC).", "Together these used 2.3 vCPU-hours."]}}